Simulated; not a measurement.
{"material": "amorphous Hf₅₅Al₄₅ oxynitride with 50% N", "nominal_atomic_percent": {"Al": 18.6, "Hf": 22.73, "N": 29.34, "O": 29.34}, "how_its_cells_were_made": "The learned potential PET-MAD-S 1.6 cooled 6 melts of about 100 atoms (starting temperature 4200 to 4400 K) at 92 to 97 K/ps, with its pressure corrected to DFT's, to 45% of their starting temperature, and then to 300 K in a few ps. VASP, in r²SCAN+rVV10 without spin, then relaxed each glass's atoms and volume at 0 K. Springs kept the hot anions from pairing. So fast a quench leaves more disorder than a real glass has, and the composition may really crystallise or unmix.", "cell": "Number 1 of 6. One cell's values scatter about the glass's.", "atoms_in_the_cell": {"Al": 19, "Hf": 22, "N": 29, "O": 29}, "structure": {"method": "A learned potential's quench, last relaxed in r²SCAN+rVV10 by our DFT code.", "cubic_cell_side_angstrom": 10.543, "positions_angstrom": {"Al": [[6.87, 1.94, 9.79], [1.18, 3.36, 0.77], [5.08, 0.1, 6.66], [3.48, 4.31, 2.92], [2.02, 1.55, 3.39], [0.41, 7.04, 7.57], [6.12, 5.55, 6.74], [2.81, 8.7, 6.74], [2.62, 1.36, 6.2], [1.06, 3.91, 8.16], [4.22, 7.18, 1.72], [4.44, 0.27, 3.69], [9.6, 3.18, 3.03], [6.72, 2.68, 2.81], [5.17, 8.08, 4.6], [7.19, 10.01, 9.1], [8.82, 4.9, 7.88], [1.96, 7.78, 4.02], [9.57, 1.75, 8.85]], "Hf": [[7.75, 7.93, 6.83], [6.75, 9.32, 1.57], [2.17, 9.3, 1.29], [9.79, 8.14, 2.53], [6.82, 5.87, 3.05], [2.95, 5.8, 5.96], [8.17, 4.07, 0.64], [10.52, 5.92, 0.26], [4.34, 3.28, 8.22], [4.42, 1.1, 0.85], [4.97, 3.14, 5.1], [9.92, 5.79, 4.88], [10.5, 9.93, 5.53], [7.49, 0.24, 4.3], [9.98, 9.05, 9.75], [2.65, 6.34, 9.33], [9.76, 0.96, 1.22], [7.37, 6.96, 9.91], [4.43, 9.02, 9.19], [5.1, 4.32, 0.5], [8.58, 2.77, 5.96], [2.0, 1.04, 9.12]], "N": [[9.82, 3.27, 7.75], [3.02, 0.27, 2.41], [6.18, 2.63, 0.99], [5.7, 7.69, 2.77], [9.71, 3.81, 4.74], [1.39, 4.65, 9.96], [0.53, 8.92, 3.93], [6.81, 2.19, 4.7], [8.69, 6.63, 3.52], [2.32, 2.56, 7.65], [6.06, 8.52, 10.34], [6.61, 5.64, 0.9], [3.6, 1.71, 4.6], [8.35, 8.59, 8.6], [3.4, 7.77, 5.22], [3.28, 10.41, 7.2], [4.6, 4.62, 6.62], [0.64, 7.45, 9.38], [5.34, 4.09, 3.21], [8.78, 5.34, 9.66], [9.34, 6.46, 6.82], [3.53, 7.6, 8.0], [3.14, 10.29, 10.27], [0.61, 1.86, 10.37], [1.55, 5.56, 7.41], [0.19, 9.72, 1.06], [5.53, 9.9, 4.98], [10.11, 4.13, 1.46], [5.8, 0.34, 2.41]], "O": [[8.59, 2.29, 10.34], [2.98, 8.0, 2.63], [4.18, 5.04, 9.38], [7.88, 4.09, 2.72], [8.47, 9.21, 5.52], [7.87, 1.08, 8.4], [0.74, 7.03, 1.75], [8.21, 10.31, 0.18], [3.46, 7.72, 0.18], [1.28, 0.87, 5.16], [0.34, 1.81, 2.77], [9.14, 0.97, 5.33], [5.74, 0.53, 9.83], [0.06, 0.19, 8.51], [6.26, 6.82, 5.43], [8.88, 7.68, 0.61], [2.5, 3.08, 2.09], [5.13, 1.88, 6.95], [0.98, 8.54, 6.72], [8.4, 1.73, 2.63], [3.03, 4.38, 4.57], [3.62, 2.45, 10.09], [6.63, 6.57, 8.05], [6.01, 9.53, 7.72], [8.32, 9.59, 2.82], [7.49, 4.41, 6.72], [6.16, 3.46, 9.18], [1.27, 6.27, 4.6], [3.7, 5.49, 1.62]]}}, "density": {"method": "The volume that VASP's r²SCAN+rVV10 gave after the learned potential's quench.", "known_error": "It was 4% from the measured density (root mean square) in 45 oxide glasses and dense films.", "g_per_cm3": 7.52}, "thermal_conductivity": {"method": "Calculated by the harmonic theory of Allen and Feldman, in r²SCAN+rVV10 without spin, by our plane-wave PAW DFT code. That relaxed the cell's atoms again at its volume, to 0.003 eV/Å, and found its force constants by perturbation theory, at 500 eV and Γ. They were interpolated to 4×4×4 wavevectors, with the long-ranged forces of the Born charges. A mode's diffusivity sums its couplings to the others by the heat flux, and we gave that sum's delta function a Gaussian's standard deviation of 1.4 meV, which is four spacings of the lower half of the modes. The modes have Bose–Einstein statistics, and the structure is frozen at every temperature. Anharmonicity, the long free paths of sound waves, any electrons' heat and a film's interfaces are left out.", "known_error": "It usually reads low, and it failed its check on films. For about 55 bulk oxide glasses at room temperature, it gave a median 0.8 of the measured value, and 0.65 to 1.1 for eight in ten. About a quarter of those were measured as diffusivities, which we multiplied by our own heat capacities. For 19 oxide and nitride films the median was 0.8 too, but that range was 0.5 to 1.6, and it predicted the changes between one laboratory's films no better than assuming none. In–Zn and In–Ga–Zn oxides read 0.45 to 0.75, and no oxide of Hf or Zr could be checked. Other temperatures are nearly unchecked, and the cold values can be much lower still, as Si₃N₄'s was at 100 K.", "at_300_k_w_per_m_k": 0.779, "along_x_y_and_z_at_300_k_w_per_m_k": [0.802, 0.81, 0.724], "by_temperature_w_per_m_k": {"100 K": 0.335, "150 K": 0.486, "200 K": 0.611, "250 K": 0.707, "300 K": 0.779, "400 K": 0.873, "500 K": 0.927, "600 K": 0.96}}, "dielectric_response": {"method": "Perturbation theory in r²SCAN+rVV10 by our DFT code, on a shifted 2×2×2 mesh, with the ions' part from the harmonic modes at Γ. One soft mode can dominate that part in a cell.", "known_error": "These weren't themselves checked against measurements. In 356 oxide cells both constants were a median 2% above those of a method in VASP, whose static constant erred by about 25% against measured oxides. That one was 1.6 to 1.8 times too high for five of nine films with much La or Zr, and only 0.4 to 0.6 of the four highest measured constants, those of Nb₂O₅, SrTa₂O₆, LaLuO₃ and a bismuth borate.", "electronic_dielectric_constant": 5.01, "static_dielectric_constant": 19.1, "mean_born_charges_e": {"Al": 2.86, "Hf": 4.68, "N": -2.95, "O": -2.47}}, "run_times": ["r²SCAN+rVV10 relaxation, perturbation theory with a field and Allen–Feldman sums in our DFT code (99 atoms): 655 s on 16 vCPUs (AMD EPYC)."]}